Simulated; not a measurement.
{"formula": "TmP5", "space_group": "P2_1/m", "property": "phonon spectrum", "method": {"name": "harmonic phonons by finite displacements in r²SCAN", "program": "Our DFT code for the forces and phonopy 4.13 for the interpolation, with our own scripts for the force constants and sums", "known_error": "In our tests of r²SCAN on insulators without moments, the highest optical frequency at Γ, without any longitudinal shift, was typically 1.3% from the measured one (91 crystals) and the entropy at 298 K 1.2% (62), with nine in ten within about 6 and 4%, but one soft polar mode was 30% too low."}, "notes": ["The force constants are from frozen waves at 8 distinct wavevectors, on a superlattice that is at least 9 Å across.", "The LO–TO splitting is from Born charges and ε∞ found by perturbation theory in our DFT code with r²SCAN.", "On a superlattice under 10 Å across the displacements may be off by 5% or more, since it has few of the long waves on which they rest.", "The sums over the modes are given whether or not the crystal survives to each temperature, and leave out anharmonicity and thermal expansion.", "The sums also lack the part of the 4f electrons that are held in the core.", "An instability between the calculated wavevectors could be missed, as could a weak one to a uniform strain.", "The Debye temperature is that of a Debye spectrum with the same mean frequency, and can lie far from the usual one, which rests on the sound waves.", "The dispersion's lines are in the reciprocal axes of the conventional cell, and run from Γ up to the wave that doubles the primitive cell. A point with * is interpolated, which is least sure for the lowest branches, and can make a real mode imaginary. At ζ = 0 the longitudinal modes have their shift for that direction. On a superlattice under 10 Å across, a low mode with * can be off by half or more, as one was in our test of HfVGe.", "Wavevectors q are in the reciprocal axes of the conventional cell.", "Our tests of these vibrations against measurement had no crystal with a partly filled 4f shell in the core.", "The remaining notes are on the crystal's structure and ground state.", "Tm is calculated as trivalent, with its 4f electrons held in the core, so their moment and levels are left out. Its PAW file is pslibrary's, regenerated with an added f projector that was set by agreement with VASP.", "Tm's empty 4f level may really lie below the conduction band, and narrow the gap."], "caution": "The crystal's structure or ground state is in some doubt; see the notes after the results.", "values": {"has_imaginary_modes": false, "highest_frequency_cm-1": 509, "optical_frequencies_at_gamma_cm-1": [79, 90, 116, 117, 127, 132, 147, 149, 153, 182, 205, 210, 220, 223, 224, 258, 261, 275, 276, 294, 303, 407, 426, 439, 441, 444, 447, 469, 476, 480, 481, 486, 509], "frequencies_at_zone_boundary_cm-1": {"q = (0, 1/2, 0)": [52, 52, 56, 56, 90, 90, 124, 124, 141, 141, 171, 171, 185, 185, 211, 211, 242, 242, 247, 247, 274, 274, 298, 298, 420, 420, 441, 441, 445, 445, 473, 473, 480, 480, 496, 496], "q = (0, 0, 1/2)": [72, 78, 86, 90, 113, 116, 124, 134, 138, 142, 147, 177, 185, 191, 191, 221, 238, 246, 251, 252, 280, 286, 293, 299, 410, 422, 434, 444, 446, 449, 466, 478, 480, 484, 486, 495], "q = (1/2, 0, 1/2)": [74, 80, 83, 87, 94, 101, 115, 131, 147, 150, 160, 164, 190, 194, 200, 232, 232, 247, 255, 265, 266, 290, 291, 300, 411, 423, 436, 441, 441, 456, 468, 477, 478, 484, 484, 494], "q = (1/2, 0, 0)": [76, 76, 82, 86, 90, 103, 109, 113, 115, 156, 158, 168, 170, 195, 203, 210, 213, 230, 262, 269, 280, 281, 283, 313, 404, 428, 435, 441, 443, 451, 470, 479, 483, 486, 488, 507], "q = (0, 1/2, 1/2)": [76, 76, 92, 92, 116, 116, 132, 132, 143, 143, 158, 158, 196, 196, 206, 206, 238, 238, 253, 253, 277, 277, 295, 295, 418, 418, 441, 441, 444, 444, 472, 472, 484, 484, 486, 486], "q = (1/2, 1/2, 0)": [78, 78, 87, 87, 96, 96, 110, 110, 151, 151, 166, 166, 182, 182, 195, 195, 234, 234, 252, 252, 276, 276, 303, 303, 416, 416, 439, 439, 447, 447, 476, 476, 485, 485, 494, 494], "q = (1/2, 1/2, 1/2)": [82, 82, 85, 85, 94, 94, 135, 135, 153, 153, 164, 164, 188, 188, 212, 212, 237, 237, 263, 263, 280, 280, 291, 291, 418, 418, 440, 440, 446, 446, 474, 474, 483, 483, 484, 484]}, "dispersion_cm-1": {"(ζ, 0, 0)": {"ζ = 0": [0, 0, 0, 79, 90, 116, 117, 132, 136, 147, 153, 155, 183, 205, 210, 220, 223, 224, 258, 261, 275, 277, 294, 303, 407, 426, 439, 441, 444, 447, 469, 475, 480, 483, 486, 509], "ζ = 1/4*": [51, 53, 74, 81, 93, 94, 115, 127, 127, 153, 156, 156, 173, 200, 209, 218, 218, 225, 262, 265, 273, 282, 288, 309, 406, 427, 438, 440, 443, 450, 470, 478, 480, 486, 486, 508], "ζ = 1/2": [76, 76, 82, 86, 90, 103, 109, 113, 115, 156, 158, 168, 170, 195, 203, 210, 213, 230, 262, 269, 280, 281, 283, 313, 404, 428, 435, 441, 443, 451, 470, 479, 483, 486, 488, 507]}, "(0, ζ, 0)": {"ζ = 0": [0, 0, 0, 79, 90, 117, 117, 127, 132, 148, 149, 153, 182, 205, 210, 220, 223, 236, 258, 261, 275, 276, 294, 303, 407, 430, 439, 441, 444, 447, 469, 476, 480, 481, 486, 509], "ζ = 1/4*": [26, 29, 53, 73, 77, 110, 122, 126, 132, 147, 151, 168, 181, 201, 208, 215, 229, 239, 253, 259, 274, 275, 295, 301, 411, 427, 439, 442, 443, 446, 470, 475, 480, 481, 489, 505], "ζ = 1/2": [52, 52, 56, 56, 90, 90, 124, 124, 141, 141, 171, 171, 185, 185, 211, 211, 242, 242, 247, 247, 274, 274, 298, 298, 420, 420, 441, 441, 445, 445, 473, 473, 480, 480, 496, 496]}, "(0, 0, ζ)": {"ζ = 0": [0, 0, 0, 79, 90, 116, 117, 128, 132, 147, 150, 153, 185, 206, 210, 220, 223, 224, 258, 261, 275, 279, 294, 303, 407, 426, 439, 441, 444, 447, 469, 475, 480, 484, 486, 509], "ζ = 1/4*": [49, 50, 76, 84, 99, 106, 129, 130, 138, 143, 153, 158, 185, 198, 200, 222, 229, 237, 254, 263, 271, 287, 290, 300, 408, 425, 436, 442, 445, 448, 469, 474, 480, 484, 486, 503], "ζ = 1/2": [72, 78, 86, 90, 113, 116, 124, 134, 138, 142, 147, 177, 185, 191, 191, 221, 238, 246, 251, 252, 280, 286, 293, 299, 410, 422, 434, 444, 446, 449, 466, 478, 480, 484, 486, 495]}}, "density_of_states": {"bin_width_cm-1": 40, "percent_of_modes": [0, 7, 11, 12, 9, 9, 11, 7, 0, 0, 9, 14, 11]}, "mean_frequency_cm-1": 272, "mean_frequency_by_element_cm-1": {"Tm": 102, "P": 306}, "debye_temperature_of_the_mean_frequency_K": 522, "widest_gap_cm-1": 91, "branch_groups": [{"branches": 24, "range_cm-1": [0, 313], "kinetic_energy_percent": {"P": 75, "Tm": 25}}, {"branches": 6, "range_cm-1": [404, 456], "kinetic_energy_percent": {"P": 100}}, {"branches": 6, "range_cm-1": [466, 509], "kinetic_energy_percent": {"P": 100}}], "zero_point_energy_meV_per_atom": 50.6, "vibrational_free_energy_meV_per_atom": {"50 K": 50, "100 K": 48, "200 K": 36, "298 K": 14, "600 K": -90, "1000 K": -286}, "vibrational_entropy_J_per_K_mol_atoms": {"50 K": 2.0, "100 K": 7.0, "200 K": 16.8, "298 K": 24.7, "600 K": 40.6, "1000 K": 52.9}, "isochoric_heat_capacity_J_per_K_mol_atoms": {"50 K": 4.3, "100 K": 10.5, "200 K": 17.9, "298 K": 21.1, "600 K": 23.9, "1000 K": 24.5}, "isochoric_specific_heat_at_298_K_J_per_g_K": 0.391, "mean_on_site_force_constant_N_per_m": {"Tm": 125, "P": 204}, "rms_displacement_along_one_axis_at_298_K_Å": {"Tm": 0.078, "P": 0.081}, "rms_displacement_along_one_axis_at_0_K_Å": {"Tm": 0.033, "P": 0.048}, "rms_displacement_by_axis_at_298_K_Å": {"Tm": {"a": 0.085, "b": 0.075, "c": 0.074}, "P": {"a": 0.083, "b": 0.079, "c": 0.08}}}, "structure": {"cell": {"a": 4.926, "b": 9.335, "c": 5.314, "beta": 102.45}, "sites": [["Tm", "2e", 0.0014, 0.25, 0.3474], ["P", "2e", 0.275, 0.25, 0.8916], ["P", "4f", 0.285, 0.5286, 0.4041], ["P", "4f", 0.3841, 0.5929, 0.0437]], "relaxed_in": "r²SCAN", "starting_structure": "a calculated one from the Materials Project"}, "ground_state": {"method": "r²SCAN", "program": "our DFT code", "energy_above_hull_meV_per_atom": 0, "magnetic_order_without_4f_moments": "none"}, "notes_on_the_results": {"notes": ["The optical frequencies at Γ are without the shift of the longitudinal modes, which takes none above the highest.", "The zone's boundary is listed only where a wave doubles the cell. The softest mode there has 59% of its kinetic energy on Tm and 41% on P.", "The remaining notes are on the crystal's structure and ground state.", "In r²SCAN, a gap as narrow as this crystal's is often half the real one, or less."]}, "run_times": {"this_property": ["Our DFT code, r²SCAN single point, 87 runs: from 12 s (12 atoms, 256 k-points) to 41 s (24 atoms, 128 k-points) on 16 vCPUs (AMD EPYC), summing to 40 min.", "Our DFT code, r²SCAN DFPT permittivity and Born charges with their ground state (12 atoms, 108 k-points, 192-point k-mesh for the field's response in a reduced basis, 1,320-point k-mesh for the sum of the electric susceptibility): 2.3 min on 16 vCPUs (AMD EPYC).", "phonopy, phonon spectrum and thermal properties from given force constants (12 atoms): 6 s on 4 vCPUs (Intel Xeon).", "phonopy, phonon density of states from given force constants (12 atoms): 3 s on 4 vCPUs (Intel Xeon).", "phonopy, phonon dispersion from given force constants (12 atoms): 2 s on 4 vCPUs (Intel Xeon).", "Together these used 11 vCPU-hours."]}}